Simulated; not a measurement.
{"material": "Pm-3n V₃Sn(100) on Fm-3m CoSi₂(110)", "family": "joints between two conductors", "design": {"substrate": "CoSi2", "film": "V3Sn", "fit": 1}, "method": "One abrupt interface between two stoichiometric slabs in vacuum, at 0 K, with the film strained to the substrate. Indices are on the axes of each space group's standard setting. Each crystal was relaxed beforehand in r²SCAN+rVV10 in VASP. The learned potential PET-MAD ranked its faces and endings, and with D3 chose the arrangement, and but for magnetic metals and some other magnets set the film's thinning and inner displacements and each slab's far face, which DFT holds as they are. r²SCAN+rVV10 in our DFT code (PAW, 480 eV, dipole correction) relaxed up to 6 Å on each side of the interface, and the same atoms of each slab alone, for up to three pairs of endings. The values are those of the pair with the highest work of separation less the cost of its two cuts, which is the potential's less what the bare slabs gain in DFT.", "check_against_measurements": {"summary": "The works were compared with published values for 30 pairs. The 6 pairs of solid elements, whose values rest on estimated surface energies, were 0.27 J/m² off (root mean square), but the 24 of a metal on a carbide, nitride or boride, mostly measured as liquid drops and then raised by 28% (the median by which the solid metals' calculated surface energies exceed their liquids' measured surface tensions), were 1.3 J/m² too high on average, and their differences hardly beat predicting none (1.15 against 1.26 J/m²). The work functions of 41 faces, nearly all of elements, were 0.31 eV off, and 0.11 eV too low on average. Works between other compounds, and the distance, are unchecked. About a fifth of the library was added after this comparison: most of its magnets, ordered alloys and semimetals, every crystal of over 24 atoms, and those with Pr, Nd or a noble gas.", "properties": {"work of separation": {"bar": "missed, with an error in a change of 1.18 J/m², against a bar of 0.45 and 1.44 for predicting no change", "least_change_taken_as_resolved": "1.45 J/m²"}, "contact potential": {"bar": "missed, with an error in a change of 0.41 eV, against a bar of 0.30 and 0.82 for predicting no change", "least_change_taken_as_resolved": "0.45 eV"}}}, "warnings": ["Nothing tests how far the two crystals would react in time, or whether this interface could be grown. Other faces, endings or oxygen contents can give very different values."], "caution": "Some of these results are doubtful; see the notes after them.", "substrate": {"formula": "CoSi2", "space_group": "Fm-3m", "lattice_lengths_A": [5.308, 5.308, 5.308], "face": "(110)", "cells_in_the_ending": 1, "outer_planes_before_relaxing": "CoSi₂, CoSi₂ at 1.9 Å", "on_the_relaxed_bare_face": "each element's outermost atom lies at a depth of 0.0 Å for Co and 0.1 Å for Si", "bare_work_function_eV": 5.01}, "film": {"formula": "V3Sn", "space_group": "Pm-3n", "lattice_lengths_A": [4.928, 4.928, 4.928], "face": "(100)", "cells_in_the_ending": 1, "outer_planes_before_relaxing": "V, V₂Sn at 1.2 Å, V at 2.5 Å", "on_the_relaxed_bare_face": "each element's outermost atom lies at a depth of 0.0 Å for V and 0.8 Å for Sn", "note": "The lattice lengths are the unstrained crystal's, and the bare levels the strained film's.", "bare_work_function_eV": 3.68}, "fit": "5 cells of V₃Sn(100) on 6 of CoSi₂(110), with [02-1] along [001], in 119.5 Å² and 226 atoms; the film is strained by +2.2% and −3.6% in the plane and +1.0% along its normal", "values": {"work_of_separation_J_per_m2": 3.71, "shortest_distance_across_A": 2.2, "contact_potential_eV": -1.34}, "standard_errors": {}, "definitions": {"work_of_separation_J_per_m2": "The energy to part the interface into two relaxed slabs, with the film still strained.", "shortest_distance_across_A": "The shortest distance between an atom of the substrate and one of the film.", "contact_potential_eV": "The film's work function less the substrate's, on the bare faces that join."}, "search": ["the learned potential PET-MAD, with D3's dispersion, relaxed 32 placings of 2 pairs of endings, and has a work of separation of 3.96 J/m² for this one", "CoSi₂ ends, before relaxing and in one cell of its face, in CoSi₂, CoSi₂ at 1.9 Å", "V₃Sn ends, before relaxing and in one cell of its face, in V, V₂Sn at 1.2 Å, V at 2.5 Å"], "other_endings": ["in the same DFT with V₃Sn ending in V₂Sn, V at 1.2 Å, V₂Sn at 2.5 Å, which ranks 0.45 J/m² behind: contact potential −0.49 eV and work of separation 3.29 J/m², with a bare work function of 4.52 eV for V₃Sn and V–Co nearest across (its joined cell's furthest atom, of Sn, moved 0.27 Å)"], "bonding": "shortest distance across 2.20 Å (V–Co, the film's atom first); contacts within 1.17 times their covalent radii and 0.7 Å of both atoms' shortest: V–Co 16.7 per nm² at 2.20–3.14 Å, V–Si 31.8 per nm² at 2.28–3.06 Å, Sn–Co 1.7 per nm² at 2.49–2.88 Å, Sn–Si 2.5 per nm² at 2.69–2.84 Å", "structure": {"cell_A": [[0.0, 10.616, 0.0], [-11.26, 0.0, 0.0], [0.0, 0.0, 38.4]], "symbols": "Co Si Si Co Si Si Co Si Si Co Si Si Co Si Si Co Si Si Co Si Si Co Si Si Co Si Si Co Si Si Co Si Si Co Si Si Co Si Si Co Si Si Co Si Si Co Si Si Co Si Si Co Si Si Co Si Si Co Si Si Co Si Si Co Si Si Co Si Si Co Si Si Co Si Si Co Si Si Co Si Si Co Si Si Co Si Si Co Si Si Co Si Si Co Si Si Co Si Si Co Si Si Co Si Si Co Si Si Co Si Si Co Si Si Co Si Si Co Si Si Co Si Si Co Si Si V V Sn V V V Sn V V V Sn V V V Sn V V V Sn V V V Sn V V V Sn V V V Sn V V V Sn V V V Sn V V V Sn V V V Sn V V V Sn V V V Sn V V V Sn V V V Sn V V V Sn V V V Sn V V V Sn V V V Sn V V V Sn V V V Sn V V V Sn V V V Sn V V V Sn V", "substrate_atoms": 126, "positions_from_the_learned_potential_A": [[-7.51, 0.0, 7.37], [-5.63, 1.28, 7.44], [-5.63, 4.03, 7.44], [-5.63, 2.66, 9.24], [-7.51, 3.99, 9.22], [-7.51, 1.32, 9.22], [-7.51, 0.0, 11.08], [-5.63, 1.33, 11.12], [-5.63, 3.99, 11.12], [-5.63, 2.65, 12.97], [-7.51, 3.98, 12.97], [-7.51, 1.33, 12.97], [-7.53, 10.57, 14.86], [-5.66, 1.26, 14.73], [-5.64, 4.03, 14.77], [-5.68, 2.61, 16.56], [-7.54, 3.98, 16.6], [-7.54, 1.3, 16.67], [-7.6, 0.07, 18.75], [-5.71, 1.34, 18.49], [-5.66, 3.85, 18.28], [-7.51, 5.31, 7.37], [-5.63, 6.59, 7.44], [-5.63, 9.34, 7.44], [-5.63, 7.96, 9.24], [-7.51, 9.3, 9.22], [-7.51, 6.63, 9.22], [-7.51, 5.31, 11.08], [-5.63, 6.63, 11.12], [-5.63, 9.29, 11.12], [-5.63, 7.96, 12.97], [-7.51, 9.29, 12.97], [-7.51, 6.63, 12.97], [-7.54, 5.34, 14.83], [-5.63, 6.64, 14.83], [-5.66, 9.26, 14.83], [-5.67, 7.95, 16.76], [-7.54, 9.33, 16.74], [-7.53, 6.59, 16.67], [-7.47, 5.23, 18.53], [-5.44, 6.72, 18.63], [-5.52, 9.47, 18.59], [-3.76, 0.0, 7.37], [-1.88, 1.28, 7.44], [-1.88, 4.03, 7.44], [-1.88, 2.66, 9.24], [-3.75, 3.99, 9.22], [-3.75, 1.32, 9.22], [-3.76, 0.0, 11.08], [-1.88, 1.33, 11.12], [-1.88, 3.99, 11.12], [-1.88, 2.65, 12.97], [-3.75, 3.98, 12.97], [-3.75, 1.33, 12.97], [-3.73, 10.59, 14.91], [-1.82, 1.33, 14.8], [-1.85, 4.01, 14.82], [-1.81, 2.72, 16.77], [-3.73, 4.04, 16.7], [-3.7, 1.66, 16.34], [-3.81, 0.1, 17.75], [-1.99, 1.36, 18.61], [-1.96, 3.92, 18.71], [-3.76, 5.31, 7.37], [-1.88, 6.59, 7.44], [-1.88, 9.34, 7.44], [-1.88, 7.96, 9.24], [-3.75, 9.3, 9.22], [-3.75, 6.63, 9.22], [-3.76, 5.31, 11.08], [-1.88, 6.63, 11.12], [-1.88, 9.29, 11.12], [-1.88, 7.96, 12.97], [-3.75, 9.29, 12.97], [-3.75, 6.63, 12.97], [-3.76, 5.32, 14.85], [-1.88, 6.63, 14.84], [-1.84, 9.22, 14.84], [-1.86, 7.86, 16.8], [-3.73, 9.0, 16.48], [-3.76, 6.55, 16.75], [-3.84, 5.21, 18.68], [-2.04, 6.44, 18.76], [-2.0, 9.54, 18.36], [-0.0, 0.0, 7.37], [-9.39, 1.28, 7.44], [-9.39, 4.03, 7.44], [-9.38, 2.66, 9.24], [-0.0, 3.99, 9.22], [-11.26, 1.32, 9.22], [-0.0, 0.0, 11.08], [-9.38, 1.33, 11.12], [-9.38, 3.99, 11.12], [-9.38, 2.65, 12.97], [0.0, 3.98, 12.97], [0.0, 1.33, 12.97], [-0.01, 10.58, 14.86], [-9.4, 1.3, 14.8], [-9.4, 4.0, 14.79], [-9.44, 2.66, 16.65], [-11.24, 4.03, 16.67], [-0.04, 1.28, 16.7], [-11.25, 0.01, 18.68], [-9.37, 1.23, 18.31], [-9.24, 3.93, 18.49], [-0.0, 5.31, 7.37], [-9.39, 6.59, 7.44], [-9.39, 9.34, 7.44], [-9.38, 7.96, 9.24], [-0.0, 9.3, 9.22], [-11.26, 6.63, 9.22], [-0.0, 5.31, 11.08], [-9.38, 6.63, 11.12], [-9.38, 9.29, 11.12], [-9.38, 7.96, 12.97], [0.0, 9.29, 12.97], [0.0, 6.63, 12.97], [-11.25, 5.35, 14.85], [-9.4, 6.68, 14.88], [-9.4, 9.25, 14.89], [-9.4, 7.96, 16.89], [-11.25, 9.3, 16.72], [-11.24, 6.56, 16.75], [-11.21, 5.18, 18.63], [-9.38, 6.48, 18.6], [-9.44, 9.2, 19.09], [-1.07, 0.7, 30.79], [-10.95, 8.73, 30.79], [-9.39, 0.47, 31.03], [-10.51, 2.59, 29.64], [-10.48, 0.01, 28.43], [-8.29, 0.93, 28.43], [-1.5, 1.53, 28.29], [-10.51, 2.59, 27.22], [-0.89, 0.49, 25.9], [-11.11, 8.94, 25.91], [-9.38, 0.47, 25.91], [-10.53, 2.59, 24.61], [-10.49, 0.03, 23.39], [-8.25, 0.9, 23.44], [-1.52, 1.51, 23.45], [-10.65, 2.64, 22.15], [-1.05, 0.55, 20.91], [-11.05, 9.13, 21.12], [-9.36, 0.73, 20.92], [-11.03, 2.6, 19.48], [-7.83, 2.83, 30.79], [-6.44, 0.24, 30.79], [-4.88, 2.59, 31.03], [-6.01, 4.71, 29.64], [-5.98, 2.13, 28.43], [-3.78, 3.05, 28.43], [-8.26, 3.65, 28.29], [-6.01, 4.71, 27.22], [-7.65, 2.61, 25.9], [-6.61, 0.45, 25.91], [-4.88, 2.59, 25.91], [-6.03, 4.71, 24.64], [-6.0, 2.09, 23.48], [-3.73, 3.07, 23.51], [-8.3, 3.6, 23.31], [-5.95, 4.68, 22.42], [-7.61, 2.86, 20.51], [-6.44, 0.36, 20.84], [-4.83, 2.57, 21.01], [-5.94, 4.9, 20.28], [-10.08, 7.07, 30.79], [-8.7, 4.48, 30.79], [-7.13, 6.84, 31.03], [-8.26, 8.96, 29.64], [-8.23, 6.38, 28.43], [-6.03, 7.3, 28.43], [-10.51, 7.9, 28.29], [-8.26, 8.96, 27.22], [-9.9, 6.86, 25.9], [-8.86, 4.69, 25.91], [-7.13, 6.84, 25.91], [-8.23, 8.98, 24.62], [-8.3, 6.3, 23.58], [-5.91, 7.32, 23.59], [-10.45, 7.93, 23.47], [-8.33, 9.15, 22.06], [-9.93, 7.1, 20.94], [-8.87, 4.8, 20.83], [-7.18, 6.94, 21.28], [-7.42, 7.99, 18.88], [-5.58, 9.2, 30.79], [-4.19, 6.61, 30.79], [-2.63, 8.96, 31.03], [-3.76, 0.47, 29.64], [-3.72, 8.5, 28.43], [-1.53, 9.42, 28.43], [-6.01, 10.02, 28.29], [-3.75, 0.47, 27.22], [-5.4, 8.98, 25.9], [-4.36, 6.82, 25.91], [-2.62, 8.96, 25.91], [-3.78, 0.46, 24.66], [-3.73, 8.49, 23.44], [-1.49, 9.42, 23.44], [-6.02, 10.0, 23.41], [-3.74, 0.39, 22.3], [-5.31, 8.91, 21.02], [-4.27, 6.67, 20.99], [-2.56, 8.81, 20.89], [-3.86, 0.3, 19.97], [-3.33, 4.95, 30.79], [-1.94, 2.36, 30.79], [-0.38, 4.71, 31.03], [-1.5, 6.84, 29.64], [-1.47, 4.25, 28.43], [-10.54, 5.18, 28.43], [-3.75, 5.77, 28.29], [-1.5, 6.84, 27.22], [-3.14, 4.73, 25.9], [-2.11, 2.57, 25.91], [-0.37, 4.71, 25.91], [-1.44, 6.86, 24.63], [-1.46, 4.2, 23.46], [-10.49, 5.22, 23.48], [-3.66, 5.79, 23.48], [-1.43, 6.89, 22.21], [-3.18, 4.73, 21.03], [-2.07, 2.52, 20.97], [-0.37, 4.82, 21.04], [-0.25, 7.93, 18.98]], "relaxed_positions_A": [[-7.51, 0.0, 7.37], [-5.63, 1.28, 7.44], [-5.63, 4.03, 7.44], [-5.63, 2.66, 9.24], [-7.51, 3.99, 9.22], [-7.51, 1.32, 9.22], [-7.51, 0.0, 11.08], [-5.63, 1.33, 11.12], [-5.63, 3.99, 11.12], [-5.63, 2.65, 12.97], [-7.51, 3.98, 12.97], [-7.51, 1.33, 12.97], [-7.51, 10.58, 14.84], [-5.65, 1.27, 14.75], [-5.63, 4.04, 14.77], [-5.67, 2.67, 16.56], [-7.54, 3.98, 16.6], [-7.5, 1.31, 16.65], [-7.47, 0.05, 18.61], [-5.6, 1.32, 18.42], [-5.63, 3.87, 18.3], [-7.51, 5.31, 7.37], [-5.63, 6.59, 7.44], [-5.63, 9.34, 7.44], [-5.63, 7.96, 9.24], [-7.51, 9.3, 9.22], [-7.51, 6.63, 9.22], [-7.51, 5.31, 11.08], [-5.63, 6.63, 11.12], [-5.63, 9.29, 11.12], [-5.63, 7.96, 12.97], [-7.51, 9.29, 12.97], [-7.51, 6.63, 12.97], [-7.53, 5.34, 14.81], [-5.63, 6.63, 14.84], [-5.65, 9.25, 14.84], [-5.67, 7.9, 16.77], [-7.51, 9.3, 16.7], [-7.54, 6.57, 16.69], [-7.48, 5.21, 18.55], [-5.5, 6.54, 18.52], [-5.41, 9.46, 18.62], [-3.76, 0.0, 7.37], [-1.88, 1.28, 7.44], [-1.88, 4.03, 7.44], [-1.88, 2.66, 9.24], [-3.75, 3.99, 9.22], [-3.75, 1.32, 9.22], [-3.76, 0.0, 11.08], [-1.88, 1.33, 11.12], [-1.88, 3.99, 11.12], [-1.88, 2.65, 12.97], [-3.75, 3.98, 12.97], [-3.75, 1.33, 12.97], [-3.72, 10.57, 14.91], [-1.82, 1.32, 14.82], [-1.85, 4.0, 14.83], [-1.83, 2.67, 16.75], [-3.71, 4.03, 16.71], [-3.76, 1.61, 16.38], [-3.62, 0.07, 17.83], [-1.86, 1.4, 18.7], [-1.91, 3.91, 18.72], [-3.76, 5.31, 7.37], [-1.88, 6.59, 7.44], [-1.88, 9.34, 7.44], [-1.88, 7.96, 9.24], [-3.75, 9.3, 9.22], [-3.75, 6.63, 9.22], [-3.76, 5.31, 11.08], [-1.88, 6.63, 11.12], [-1.88, 9.29, 11.12], [-1.88, 7.96, 12.97], [-3.75, 9.29, 12.97], [-3.75, 6.63, 12.97], [-3.73, 5.33, 14.85], [-1.87, 6.66, 14.88], [-1.83, 9.24, 14.88], [-1.84, 7.93, 16.88], [-3.77, 9.0, 16.51], [-3.71, 6.55, 16.77], [-3.79, 5.2, 18.73], [-1.98, 6.45, 18.76], [-1.84, 9.57, 18.71], [-0.0, 0.0, 7.37], [-9.39, 1.28, 7.44], [-9.39, 4.03, 7.44], [-9.38, 2.66, 9.24], [-0.0, 3.99, 9.22], [-11.26, 1.32, 9.22], [-0.0, 0.0, 11.08], [-9.38, 1.33, 11.12], [-9.38, 3.99, 11.12], [-9.38, 2.65, 12.97], [0.0, 3.98, 12.97], [0.0, 1.33, 12.97], [0.0, 10.58, 14.87], [-9.39, 1.3, 14.81], [-9.4, 4.0, 14.81], [-9.42, 2.65, 16.66], [-11.25, 4.01, 16.72], [-0.0, 1.29, 16.74], [-11.13, 0.09, 18.8], [-9.25, 1.31, 18.41], [-9.25, 3.91, 18.5], [-0.0, 5.31, 7.37], [-9.39, 6.59, 7.44], [-9.39, 9.34, 7.44], [-9.38, 7.96, 9.24], [-0.0, 9.3, 9.22], [-11.26, 6.63, 9.22], [-0.0, 5.31, 11.08], [-9.38, 6.63, 11.12], [-9.38, 9.29, 11.12], [-9.38, 7.96, 12.97], [0.0, 9.29, 12.97], [0.0, 6.63, 12.97], [-11.26, 5.35, 14.86], [-9.39, 6.68, 14.89], [-9.39, 9.25, 14.91], [-9.37, 7.96, 16.93], [-11.2, 9.37, 16.78], [-11.23, 6.54, 16.76], [-11.19, 5.18, 18.71], [-9.32, 6.46, 18.63], [-9.34, 9.29, 19.11], [-1.16, 0.76, 30.91], [-11.04, 8.79, 30.91], [-9.48, 0.52, 31.14], [-10.6, 2.65, 29.76], [-10.57, 0.06, 28.55], [-8.38, 0.99, 28.55], [-1.59, 1.58, 28.41], [-10.6, 2.65, 27.33], [-0.98, 0.55, 26.02], [-11.2, 9.0, 26.02], [-9.47, 0.52, 26.02], [-10.61, 2.64, 24.74], [-10.57, 0.09, 23.53], [-8.37, 0.95, 23.57], [-1.61, 1.57, 23.58], [-10.74, 2.66, 22.25], [-1.13, 0.59, 21.05], [-11.14, 9.11, 21.06], [-9.47, 0.73, 21.07], [-10.99, 2.63, 19.67], [-7.92, 2.88, 30.91], [-6.53, 0.29, 30.91], [-4.97, 2.65, 31.14], [-6.1, 4.77, 29.76], [-6.07, 2.19, 28.55], [-3.87, 3.11, 28.55], [-8.35, 3.71, 28.41], [-6.1, 4.77, 27.33], [-7.74, 2.67, 26.02], [-6.7, 0.5, 26.02], [-4.97, 2.65, 26.02], [-6.12, 4.75, 24.72], [-6.09, 2.17, 23.6], [-3.85, 3.12, 23.61], [-8.4, 3.66, 23.4], [-6.05, 4.74, 22.49], [-7.71, 2.84, 20.57], [-6.55, 0.33, 20.83], [-4.92, 2.56, 21.1], [-5.98, 4.88, 20.31], [-10.17, 7.13, 30.91], [-8.78, 4.54, 30.91], [-7.22, 6.89, 31.14], [-8.35, 9.02, 29.76], [-8.32, 6.43, 28.55], [-6.12, 7.36, 28.55], [-10.6, 7.95, 28.41], [-8.35, 9.02, 27.33], [-9.99, 6.91, 26.02], [-8.95, 4.75, 26.02], [-7.22, 6.89, 26.02], [-8.32, 9.04, 24.74], [-8.37, 6.37, 23.66], [-6.04, 7.36, 23.67], [-10.53, 8.0, 23.54], [-8.39, 9.16, 22.14], [-10.0, 7.14, 20.98], [-8.93, 4.79, 20.86], [-7.26, 6.95, 21.34], [-7.33, 8.02, 18.92], [-5.67, 9.25, 30.91], [-4.28, 6.66, 30.91], [-2.72, 9.02, 31.14], [-3.85, 0.52, 29.76], [-3.81, 8.56, 28.55], [-1.62, 9.48, 28.55], [-6.1, 10.08, 28.41], [-3.84, 0.52, 27.33], [-5.49, 9.04, 26.02], [-4.45, 6.87, 26.02], [-2.71, 9.02, 26.02], [-3.86, 0.51, 24.77], [-3.86, 8.58, 23.61], [-1.59, 9.47, 23.58], [-6.12, 10.08, 23.52], [-3.82, 0.45, 22.41], [-5.43, 8.99, 21.13], [-4.46, 6.75, 20.98], [-2.7, 8.87, 21.15], [-3.82, 0.34, 20.01], [-3.42, 5.01, 30.91], [-2.03, 2.42, 30.91], [-0.47, 4.77, 31.14], [-1.59, 6.89, 29.76], [-1.56, 4.31, 28.55], [-10.63, 5.23, 28.55], [-3.84, 5.83, 28.41], [-1.59, 6.89, 27.33], [-3.23, 4.79, 26.02], [-2.2, 2.63, 26.02], [-0.46, 4.77, 26.02], [-1.53, 6.92, 24.72], [-1.54, 4.29, 23.56], [-10.6, 5.27, 23.58], [-3.77, 5.86, 23.53], [-1.47, 6.92, 22.3], [-3.27, 4.75, 21.06], [-2.12, 2.56, 21.06], [-0.43, 4.84, 21.13], [-0.08, 7.89, 18.85]], "largest_force_eV_per_A": 0.074}, "notes_on_the_results": {"warnings": ["The joined cell has rearranged, moving an atom of V in V₃Sn by 2.0 Å, and another search could end elsewhere."]}, "run_times": ["structure search with the learned potential PET-MAD and D3 (226 atoms): 468 s on 16 vCPUs (Intel Xeon).", "r²SCAN+rVV10 relaxation of a slab in our DFT code, 5 runs (100 to 226 atoms): 164 to 968 s each on 16 vCPUs (AMD EPYC).", "r²SCAN+rVV10 single point of a slab in our DFT code, 2 runs (226 atoms): 373 to 424 s each on 60 vCPUs (AMD EPYC).", "r²SCAN+rVV10 single point of a slab in our DFT code, 3 runs (100 to 126 atoms): 89 to 343 s each on 16 vCPUs (AMD EPYC, Intel Xeon)."]}